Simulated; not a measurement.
{"formula": "Cu2AuGa", "space_group": "Pmmn", "property": "surface energy and work function", "of": {"face": "(0 1 0)", "termination": "half a plane of Cu, with AuGa at 1.35 Å beneath it as cut"}, "method": {"name": "r²SCAN on a slab", "program": "dft", "known_error": "In our r²SCAN tests, work functions were 0.2 eV too low on average and up to 0.7 (37 faces of 16 crystals), and five elements' mean surface energies within 21% of measurement; compounds' are untested."}, "notes": ["The surface stress is rough: in our test on one face of a metal, it went from 0.8 to 1.9 N/m with the mesh and the thickness.", "The cut leaves half of one plane on each side, and a face that ends in a whole plane can have very different values.", "The cut breaks 19.6 Cu–Au (2.72 to 2.73 Å), 19.6 Cu–Ga (2.58 to 2.93 Å), 9.8 Au–Ga (2.71 Å) and 9.8 Cu–Cu (2.65 to 2.76 Å) bonds per nm², for the two new faces together.", "The slab is bare and stoichiometric. A learned potential (PET-OMat) chose its cut and starting positions, from which r²SCAN relaxed it. A reconstruction may have been missed, and no other thickness was tried.", "The values leave out spin–orbit coupling."], "values": {"surface_energy_J_per_m2": 1.11, "work_function_eV": 4.58, "tensile_surface_stress_averaged_over_directions_N_per_m": 0.7, "outer_atoms_move_out_from_slab_middle_A": {"Cu": {"least": -0.45, "greatest": -0.35}}}, "structure": {"origin_choice": 2, "cell": {"a": 4.28, "b": 5.405, "c": 4.773}, "sites": [["Cu", "4e", 0.25, 0.005, 0.1507], ["Au", "2a", 0.25, 0.25, 0.6498], ["Ga", "2b", 0.25, 0.75, 0.6928]], "relaxed_in": "r²SCAN", "starting_structure": "a calculated one from the Open Quantum Materials Database", "slab": {"atoms": 48, "thickness_A": 16.2, "surface_cell": {"a": 4.28, "b": 9.55, "gamma": 90.0}}}, "ground_state": {"method": "r²SCAN", "program": "dft", "energy_above_hull_meV_per_atom": 6, "magnetic_order": "none"}, "notes_on_the_results": {"notes": ["Another cut of this face gives 1.15 J/m², as the mean of its two sides.", "Another cut of this face gives 1.09 J/m²."]}, "run_times": {"this_property": ["The learned potential PET-OMat, first guess at the structure, which DFT may not use (8 atoms): 9 s on 4 vCPUs (AMD EPYC).", "The learned potential PET-OMat, screening and relaxations of candidate slabs, 3 runs (at most 112 atoms): from 22 s (1 face) to 1.8 min (12 faces) on 16 vCPUs (AMD EPYC), summing to 3.2 min.", "r²SCAN relaxation in a fixed cell, 5 runs (cell with vacuum): from 20 s (24 atoms, 63 k-points, 4 steps) to 2.6 min (48 atoms, 36 k-points, 5 steps) on 16 vCPUs (Intel Xeon), summing to 6.3 min.", "r²SCAN single point, 9 runs: from 13 s (8 atoms, 1,820 k-points) to 3.3 min (48 atoms, 78 k-points, cell with vacuum) on 16 vCPUs, summing to 8.0 min.", "Together these used 4.7 vCPU-hours.", "These runs were for 5 cuts of its faces together."]}}